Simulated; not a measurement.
{"formula": "FeZrTe", "space_group": "F-43m", "property": "Pockels effect", "method": {"name": "r²SCAN perturbation theory for χ⁽²⁾, the Raman tensors, the Born charges and the vibrations at Γ, in a clamped cell at 0 K and at low optical frequency", "program": "The DFT code, with our own scripts for combining those by Veithen, Gonze and Ghosez's formula", "known_error": "In our tests on three crystals whose gaps in r²SCAN are under 1.5 eV, CdSe's r was 0.9 times the measured one, GaAs's 1.4 times, and CuCl's had the wrong sign."}, "notes": ["r is in Voigt's notation, with x, y and z along a, b and c. Symmetry gives the entries that aren't listed, and all change sign in the inverted crystal.", "Each largest value is over all polarisations of the light and directions of the field. The field's sense, which isn't given, is the one that makes r positive, and its parts' signs follow that.", "A field E changes the refractive index n by −n³rE/2.", "A direction in square brackets is a lattice vector's.", "The values leave out spin–orbit coupling.", "The remaining notes are on the crystal's structure and ground state.", "The gap in r²SCAN is typically 20 to 30% too narrow, by our tests.", "r²SCAN puts the magnetic metals Cr, Fe and Co too low in energy beside many of their compounds, so this crystal's energy above the hull may be too high."], "structure": {"cell": {"a": 6.056}, "sites": [["Fe", "4a", 0, 0, 0], ["Zr", "4c", 0.25, 0.25, 0.25], ["Te", "4d", 0.75, 0.75, 0.75]], "relaxed_in": "r²SCAN", "starting_structure": "a calculated one from the Alexandria database"}, "values": {"largest_r_pm_per_V": 2.05, "largest_n3r_pm_per_V": 165, "largest_n3r_over_the_permittivity_along_the_field_pm_per_V": 4.83, "of_the_largest_r": {"light_polarised": "along [111]", "field": "along [111]", "electrons_part_pm_per_V": 0.61, "ions_part_pm_per_V": 1.44, "clamped_permittivity_along_the_field": 34.0, "vibrations_that_give_most": [{"frequency_cm-1": 237, "part_pm_per_V": 1.67, "kinetic_energy": "69% on Fe and 31% on Zr"}, {"frequency_cm-1": 200, "part_pm_per_V": -0.23, "kinetic_energy": "53% on Te, 36% on Zr and 11% on Fe"}]}, "r_pm_per_V": {"r41": 1.77}, "electrons_parts_pm_per_V": {"r41": 0.53}, "ions_parts_pm_per_V": {"r41": 1.25}, "refractive_index": 4.314}, "ground_state": {"method": "r²SCAN", "program": "dft", "energy_above_hull_meV_per_atom": 250, "magnetic_order": "none"}, "notes_on_the_results": {"notes": ["The electrons' response keeps r²SCAN's own gap, which is about 1.4 eV on its k-mesh, though a mesh can miss the band edges. The cell is clamped, as above its acoustic resonances, so the part that a piezoelectric strain adds is left out.", "The product n³r is largest for about the same light and field as r.", "The ratio of n³r to the clamped permittivity along the field is largest for about the same light and field as r."]}, "run_times": {"this_property": ["r²SCAN DFPT Raman tensors and χ⁽²⁾ with their ground state (3 atoms, 6×6×6 k-mesh, further k-points of its own for the field's response): 22 s on 16 vCPUs (Intel Xeon).", "r²SCAN DFPT Γ-point phonons, permittivity and Born charges with their ground state (3 atoms, 7×7×7 k-mesh, further k-points of its own for the field's response): 30 s on 4 vCPUs (Intel Xeon).", "Together these used 7.9 vCPU-minutes."]}}